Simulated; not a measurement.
{"material": "amorphous Si₇₅Ba₁₅Al₁₀ oxynitride with 16% N", "nominal_atomic_percent": {"Al": 3.75, "Ba": 5.62, "N": 10.0, "O": 52.5, "Si": 28.12}, "how_its_cells_were_made": "The learned potential PET-MAD-S 1.6 cooled 6 melts of about 99 atoms (starting temperature 3800 to 4300 K) at 83 to 96 K/ps, with its pressure corrected to DFT's, to 45% of their starting temperature, and then to 300 K in a few ps. VASP, in r²SCAN+rVV10 without spin, then relaxed each glass's atoms and volume at 0 K. Springs kept the hot anions from pairing. So fast a quench leaves more disorder than a real glass has, and the composition may really crystallise or unmix.", "cell": "Number 5 of 6. One cell's values scatter about the glass's.", "atoms_in_the_cell": {"Al": 3, "Ba": 6, "N": 9, "O": 51, "Si": 27}, "structure": {"method": "A learned potential's quench, last relaxed in r²SCAN+rVV10 by our DFT code.", "cubic_cell_side_angstrom": 11.451, "positions_angstrom": {"Al": [[3.62, 3.59, 4.55], [7.76, 4.71, 3.34], [5.85, 6.24, 10.21]], "Ba": [[7.2, 8.58, 1.72], [0.2, 3.71, 4.62], [0.83, 2.28, 0.38], [8.01, 3.18, 9.78], [8.78, 1.29, 2.88], [10.75, 10.82, 5.79]], "N": [[7.11, 6.22, 8.85], [3.08, 2.24, 5.74], [9.58, 8.82, 0.72], [0.84, 5.33, 6.65], [0.91, 8.86, 0.4], [5.31, 2.38, 9.97], [10.87, 11.28, 1.34], [10.95, 7.13, 10.28], [9.84, 2.49, 6.76]], "O": [[8.88, 8.38, 9.11], [1.99, 5.81, 9.11], [8.43, 3.66, 4.64], [0.69, 4.74, 10.89], [9.66, 4.91, 11.34], [5.36, 5.31, 6.86], [2.5, 6.66, 0.04], [4.46, 6.94, 9.47], [5.89, 1.35, 2.9], [7.61, 4.11, 7.2], [5.13, 3.69, 3.75], [4.2, 9.1, 7.74], [8.12, 11.02, 1.22], [5.4, 11.44, 8.51], [9.57, 10.99, 10.39], [10.87, 3.83, 2.03], [8.33, 10.99, 4.83], [5.85, 10.44, 3.85], [11.1, 6.53, 1.37], [7.34, 8.58, 4.55], [3.22, 1.43, 8.44], [10.59, 2.51, 9.58], [3.88, 0.13, 10.61], [7.17, 3.48, 2.19], [3.05, 3.99, 7.71], [6.55, 9.07, 8.73], [11.14, 9.5, 8.77], [3.35, 5.23, 5.11], [10.65, 7.34, 7.5], [6.77, 6.11, 3.74], [3.52, 0.32, 3.78], [6.26, 10.19, 6.4], [0.74, 11.23, 10.45], [0.98, 2.37, 7.52], [2.18, 11.19, 1.09], [4.71, 2.94, 1.17], [4.75, 10.85, 1.59], [2.32, 8.38, 9.41], [6.8, 7.6, 10.86], [5.08, 7.37, 5.3], [10.85, 0.42, 8.14], [2.45, 2.77, 3.4], [9.74, 5.18, 6.18], [3.2, 6.74, 7.19], [10.39, 5.06, 8.73], [5.72, 4.79, 11.09], [8.93, 5.59, 2.42], [0.92, 0.86, 4.57], [3.17, 4.07, 10.9], [7.47, 6.66, 6.24], [3.57, 9.12, 0.12]], "Si": [[2.19, 5.33, 10.63], [8.89, 3.74, 6.21], [4.5, 1.05, 9.39], [7.41, 7.86, 9.35], [2.41, 1.4, 4.38], [5.68, 2.92, 2.46], [4.29, 6.15, 6.0], [0.73, 10.58, 0.58], [5.59, 9.99, 7.85], [10.88, 2.11, 8.04], [7.0, 10.14, 4.97], [2.16, 5.32, 7.59], [10.9, 7.88, 0.43], [9.51, 10.51, 0.59], [10.16, 5.17, 1.5], [10.82, 5.73, 7.26], [4.75, 3.49, 11.07], [6.9, 5.59, 7.32], [10.44, 8.06, 8.94], [10.78, 5.45, 10.26], [2.6, 2.44, 7.34], [3.61, 10.71, 0.46], [4.93, 0.05, 3.06], [2.29, 8.24, 11.07], [6.68, 7.15, 4.93], [10.9, 10.95, 9.49], [3.57, 7.84, 8.53]]}}, "density": {"method": "The volume that VASP's r²SCAN+rVV10 gave after the learned potential's quench.", "known_error": "It was 4% from the measured density (root mean square) in 45 oxide glasses and dense films.", "caution": "Some of these results are doubtful; see the notes after them.", "g_per_cm3": 2.88, "notes_on_the_results": {"caution": ["In this cell, 7.8% of the volume lies over 2.2 Å from any atom, where another cell of this glass has 1%. Such holes can put the density, the conductivity and the dielectric constants far under a dense film's."]}}, "thermal_conductivity": {"method": "Calculated by the harmonic theory of Allen and Feldman, in r²SCAN+rVV10 without spin, by our plane-wave PAW DFT code. That relaxed the cell's atoms again at its volume, to 0.003 eV/Å, and found its force constants by perturbation theory, at 500 eV and Γ. They were interpolated to 4×4×4 wavevectors, with the long-ranged forces of the Born charges. A mode's diffusivity sums its couplings to the others by the heat flux, and we gave that sum's delta function a Gaussian's standard deviation of 1.5 meV, which is four spacings of the lower half of the modes. The modes have Bose–Einstein statistics, and the structure is frozen at every temperature. Anharmonicity, the long free paths of sound waves, any electrons' heat and a film's interfaces are left out.", "known_error": "It usually reads low, and it failed its check on films. For about 55 bulk oxide glasses at room temperature, it gave a median 0.8 of the measured value, and 0.65 to 1.1 for eight in ten. About a quarter of those were measured as diffusivities, which we multiplied by our own heat capacities. For 19 oxide and nitride films the median was 0.8 too, but that range was 0.5 to 1.6, and it predicted the changes between one laboratory's films no better than assuming none. In–Zn and In–Ga–Zn oxides read 0.45 to 0.75, and no oxide of Hf or Zr could be checked. Other temperatures are nearly unchecked, and the cold values can be much lower still, as Si₃N₄'s was at 100 K.", "cautions": ["Some of these results are doubtful; see the notes after them."], "at_300_k_w_per_m_k": 0.705, "along_x_y_and_z_at_300_k_w_per_m_k": [0.642, 0.799, 0.675], "by_temperature_w_per_m_k": {"100 K": 0.351, "150 K": 0.487, "200 K": 0.583, "250 K": 0.653, "300 K": 0.705, "400 K": 0.777, "500 K": 0.822, "600 K": 0.852}, "notes_on_the_results": {"cautions": ["In this cell, some interpolated modes away from Γ are imaginary, and are left out."]}}, "dielectric_response": {"method": "Perturbation theory in r²SCAN+rVV10 by our DFT code, on a shifted 2×2×2 mesh, with the ions' part from the harmonic modes at Γ. One soft mode can dominate that part in a cell.", "known_error": "These weren't themselves checked against measurements. In 356 oxide cells both constants were a median 2% above those of a method in VASP, whose static constant erred by about 25% against measured oxides. That one was 1.6 to 1.8 times too high for five of nine films with much La or Zr, and only 0.4 to 0.6 of the four highest measured constants, those of Nb₂O₅, SrTa₂O₆, LaLuO₃ and a bismuth borate.", "electronic_dielectric_constant": 2.49, "static_dielectric_constant": 6.78, "mean_born_charges_e": {"Al": 2.57, "Ba": 2.56, "N": -2.03, "O": -1.74, "Si": 3.11}}, "run_times": ["r²SCAN+rVV10 relaxation, perturbation theory with a field and Allen–Feldman sums in our DFT code (96 atoms): 380 s on 16 vCPUs (AMD EPYC)."]}